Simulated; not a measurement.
{"formula": "BaZrGe3O9", "space_group": "P-6c2", "property": "surface energy and band edges", "of": {"face": "(1 0 -1 2)", "terminations": ["O, with O at 1.13 Å and O at 1.46 Å beneath it as cut", "O, with Ge at 1.65 Å beneath it as cut"]}, "method": {"name": "r²SCAN on a slab", "program": "dft"}, "notes": ["The cut isn't flat, but goes round some atoms.", "The slab's two sides differ, so its energy and stress are their means, and any pair of numbers is in the order of the terminations.", "The slab is bare and stoichiometric. A learned potential (PET-OMat) chose its cut.", "The remaining notes are on the crystal's structure and ground state.", "The gap in r²SCAN is typically 20 to 30% too narrow, by our tests."], "caution": "Some of these results are doubtful; see the notes after them.", "structure": {"cell": {"a": 6.947, "c": 10.492}, "sites": [["Ba", "2a", 0, 0, 0], ["Zr", "2c", "1/3", "2/3", 0], ["Ge", "6k", 0.4386, 0.0428, 0.25], ["O", "6k", 0.4021, 0.2772, 0.25], ["O", "12l", 0.0979, 0.4059, 0.1118]], "relaxed_in": "r²SCAN", "starting_structure": "a calculated one from the Open Quantum Materials Database", "slab": {"atoms": 140, "thickness_A": 19.8, "surface_cell": {"a": 6.95, "b": 15.96, "gamma": 90.0}}}, "values": {"mean_surface_energy_J_per_m2": null, "ionisation_energy_eV": null, "electron_affinity_eV": null}, "ground_state": {"method": "r²SCAN", "program": "dft", "energy_above_hull_meV_per_atom": 12, "magnetic_order": "none"}, "notes_on_the_results": {"notes": ["As cut, the slab has an electric field inside, from a polar cut or from charge that passes between its sides, and it wasn't relaxed. Another termination of this face needn't have one. Such a field tilts a slab's levels, and makes its energy depend on its thickness. So its figures are unreliable, and none is given as a value.", "The cut breaks 5.4 Ba–O (2.81 Å) and 5.4 Zr–O (2.09 Å) bonds per nm², besides 5.4 Ba–O (3.61 Å) contacts, for the two new faces together."], "on_the_method": {"known_error": "None applies, since it gives no value."}}, "run_times": {"this_property": ["The learned potential PET-OMat, first guess at the structure, which DFT may not use (28 atoms): 8 s on 4 vCPUs (Intel Xeon).", "The learned potential PET-OMat, screening and relaxations of candidate slabs, 5 runs: from 3.2 min (at most 128 atoms, 1 face) to 9.9 min (at most 128 atoms, 9 faces) on 16 vCPUs, summing to 30 min.", "r²SCAN single point, 18 runs: from 12 s (56 atoms, 2 k-points, cell with vacuum) to 8.8 min (140 atoms, 32 k-points, cell with vacuum) on 16 vCPUs, summing to 42 min.", "r²SCAN single point, 2 runs (28 atoms): 32 s (24 k-points) and 40 s (30 k-points) on 4 vCPUs (Intel Xeon).", "r²SCAN single point, 4 runs: from 37 s (28 atoms, 28 k-points) to 3.0 min (56 atoms, 15 k-points, cell with vacuum) on 4 vCPUs (Intel Xeon), summing to 6.8 min.", "r²SCAN relaxation in a fixed cell (56 atoms, 6 k-points, cell with vacuum, 18 steps): 9.6 min on 4 vCPUs (AMD EPYC).", "r²SCAN relaxation in a fixed cell, 6 runs (cell with vacuum): from 42 s (56 atoms, 6 k-points, 8 steps) to 3.3 min (84 atoms, 12 k-points, 12 steps) on 16 vCPUs (AMD EPYC), summing to 12 min.", "r²SCAN single point with band energies, 3 runs (cell with vacuum): from 89 s (84 atoms, 6 k-points, bands at 17 k-points) to 5.7 min (84 atoms, 48 k-points, bands at 14 k-points) on 16 vCPUs (AMD EPYC), summing to 11 min.", "r²SCAN single point with band energies (28 atoms, 18 k-points, bands at 1 k-point): 20 s on 4 vCPUs (Intel Xeon).", "HSE06 single point with band energies (28 atoms, 18 k-points, bands at 1 k-point): 28 s on 16 vCPUs (AMD EPYC).", "HSE06 single point (56 atoms, 2 k-points, cell with vacuum): 56 s on 16 vCPUs (AMD EPYC).", "Together these used 27 vCPU-hours.", "These runs were for 6 cuts of its faces together."]}}